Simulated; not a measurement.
{"formula": "Pb3Bi2S6", "space_group": "Cmcm", "property": "relaxed structure and ground state", "method": {"name": "r²SCAN", "program": "dft", "spin_orbit_shift_from": {"band gap": "r²SCAN+SOC", "formation energy": "r²SCAN+SOC"}, "in_general": "The crystal is relaxed with density functional theory in a plane-wave PAW code, using r²SCAN, a meta-GGA functional, with spin. DFT starts from a learned potential's guess (PET-MAD or PET-OMat) where that lies near the starting structure, and from the starting structure too where the guess goes far. A few collinear magnetic orders are tried wherever a moment survives, and the relaxation keeps the starting symmetry unless such an order lowers it. All this is at 0 K, for perfectly ordered crystals, without zero-point energy, spin–orbit coupling, a Hubbard U or long-range dispersion forces.", "caveats": ["The real crystal has Pb and Bi mixed almost equally on two sites. This is an ordered model of it, with Bi on the one that it seems to prefer."]}, "values": {"volume_Å3_per_atom": 26.28, "density_g_per_cm3": 7.08, "formation_energy_eV_per_atom": -0.549, "cohesive_energy_eV_per_atom": 3.34, "band_gap_eV": 0.97, "least_direct_gap_eV": 0.97, "formation_energy_with_spin_orbit_eV_per_atom": -0.422, "band_gap_with_spin_orbit_eV": 0.29, "magnetic_order": "none"}, "structure": {"cell": {"a": 4.11, "b": 13.508, "c": 20.825}, "sites": [["Pb", "4c", 0, 0.187, 0.25], ["Bi", "8f", 0, 0.0846, 0.6327], ["Pb", "8f", 0, 0.3576, 0.5478], ["S", "4a", 0, 0, 0], ["S", "4c", 0, 0.831, 0.25], ["S", "8f", 0, 0.2724, 0.1059], ["S", "8f", 0, 0.453, 0.6636]], "relaxed_in": "r²SCAN", "starting_structure": "a guess, made by exchanging Pb and Bi on two sites of an entry of the Crystallography Open Database", "before_relaxation": {"space_group": "Cmcm", "cell": {"a": 4.09, "b": 13.58, "c": 20.51}, "sites": [["Pb", "4c", 0, 0.1632, 0.25], ["Bi", "8f", 0, 0.082, 0.6428], ["Pb", "8f", 0, 0.3622, 0.5441], ["S", "4a", 0, 0, 0], ["S", "4c", 0, 0.81, 0.25], ["S", "8f", 0, 0.275, 0.087], ["S", "8f", 0, 0.457, 0.673]]}}, "notes_on_the_results": {"notes": ["Relaxed Pb₃Bi₂S₆: space group Cmcm, 22 atoms in the primitive cell, 26.28 Å³ per atom, 7.08 g/cm³", "Neighbours: Pb1 has 8 S (2 at 2.83, 2 at 3.22 and 4 at 3.32 Å, the nearest two 93° apart). Bi has 6 S at 2.70 to 2.99 Å [BiS₆ octahedron, uneven bonds, angles 84 to 95°]. Pb2 has 6 S (5 at 2.73 to 2.99 and 1 at 3.40 Å). S1 has 4 Pb at 2.99 Å and 2 Bi at 2.99 Å. S2 has 2 Bi at 2.70 Å and 2 Pb at 2.83 Å. S3 has 2 Bi at 2.87 Å and 4 Pb (2 at 2.96, 1 at 3.22 and 1 at 3.40 Å). S4 has 3 Pb (1 at 2.73 and 2 at 3.32 Å) and 2 Bi at 2.79 Å.", "DFT ends in this structure both from the starting structure and from a learned potential's guess.", "Formation energy: −0.549 eV per atom, from fcc Pb (space group Fm-3m), rhombohedral Bi (space group R-3m) and orthorhombic S₈ (space group Fddd).", "Magnetism: no moments survive from a start with parallel spins.", "Band gap (r²SCAN): 0.97 eV, direct, at the zone-boundary point k = (0, 1, 0). Here k is in the reciprocal axes of the conventional cell.", "Band gap in r²SCAN, with spin–orbit coupling: 0.29 eV, against 0.97 eV without it. With it the gap is direct, or nearly so. The gaps alone don't show whether the coupling has inverted the bands.", "In r²SCAN the coupling raises the formation energy by 0.127 eV per atom, to −0.422."]}, "run_times": {"this_calculation": ["The learned potential PET-MAD, first guess at the structure, which DFT may not use (22 atoms): 9 s on 4 vCPUs (Intel Xeon).", "r²SCAN single point, 3 runs (22 atoms, 24 k-points): from 17 s to 33 s (spin-polarised) on 4 vCPUs (AMD EPYC), summing to 82 s.", "r²SCAN relaxation, 5 runs (22 atoms): from 8 s (24 k-points, 5 steps) to 15 s (40 k-points, 7 steps) on 16 vCPUs, summing to 56 s.", "r²SCAN single point with band energies, 2 runs (22 atoms, 48 k-points): 11 s (bands at 13 k-points) and 32 s (bands at 62 k-points) on 16 vCPUs (AMD EPYC).", "r²SCAN+SOC single point with band energies, 2 runs (22 atoms, 24 k-points): 20 s (with a search for the band edges over many further k-points) and 31 s (bands at 10 k-points) on 16 vCPUs (AMD EPYC).", "Together these used 46 vCPU-minutes."]}}